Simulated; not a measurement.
{"formula": "Sc3CSb", "space_group": "Cmmm", "property": "Mössbauer parameters", "of": {"nucleus": "121Sb"}, "method": {"name": "r²SCAN", "program": "dft", "known_error": "In our tests its isomer shifts missed 16 measured ones by 0.5 mm/s on average, and its quadrupole couplings missed 83 measured ones of various elements, three of them Sb's, by 10% in the median."}, "notes": ["The parameters are for atoms at rest. Velocities are for the γ ray of 37.13 keV. The coupling is eQVzz, for the ground level's tabulated quadrupole moment Q of −543 mb (Stone, IAEA, INDC(NDS)-0833, 2021).", "The isomer shift is against InSb, from the density at the nucleus by a straight line that is fitted to the measured shifts of 16 sites. In our tests that line put InSb itself at +0.47 mm/s, and not at zero. How well it ranks similar crystals hasn't been tested.", "Spin–orbit coupling is left out, which can move the gradients at and beside Sb. In our tests it moved some heavy elements' by next to nothing, and Bi's in Bi₂Se₃ by over half."], "structure": {"cell": {"a": 6.307, "b": 13.434, "c": 4.46}, "sites": [["Sc", "4e", 0.25, 0.25, 0], ["Sc", "4g", 0.2367, 0, 0], ["Sc", "4j", 0, 0.1298, 0.5], ["C", "4i", 0, 0.1283, 0], ["Sb", "4j", 0, 0.3634, 0.5]], "relaxed_in": "r²SCAN", "starting_structure": "a calculated one from the Alexandria database"}, "values": {"sites": {"Sb": {"isomer_shift_mm_per_s": 1.57, "quadrupole_coupling_mm_per_s": -0.95, "Vzz_1e21_V_per_m2": 2.16, "asymmetry": 0.59, "Vzz_axis": "along c"}}}, "ground_state": {"method": "r²SCAN", "program": "dft", "energy_above_hull_meV_per_atom": 17, "magnetic_order": "none"}, "notes_on_the_results": {"notes": ["By Löwdin's projections, Sb's valence shell holds 1.60 s and 4.05 p electrons, of which the p orbital along the axis of Vzz holds 1.36 electrons, and the two across it 1.35 each on average. These counts move charge from anions to cations, so they compare only between sites with like neighbours, and to about 0.03 electron. In our tests an imbalance of under 0.2 electron followed the gradient poorly. In a few test crystals an s electron was worth about −19 mm/s of shift, and a p electron +1.", "The remaining notes are on the crystal's structure and ground state.", "The crystal lies 17 meV per atom above another structure of this formula, one from OQMD in space group Pm-3m."]}, "run_times": {"this_property": ["r²SCAN single point with electric field gradients, 2 runs (10 atoms): 14 s (960 k-points) and 29 s (1,944 k-points) on 16 vCPUs.", "r²SCAN single point (10 atoms, 448 k-points): 39 s on 4 vCPUs (Intel Xeon).", "Together these used 14 vCPU-minutes."]}}